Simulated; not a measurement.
{"series": "Ions by the loss of py from MF3(py), in the gas", "what_changes": "the central atom, M", "about": "These values are gathered from the members' own records, and the series may have further members that aren't given here. A pair of members is compared in the methods that have both. The methods disagree on it if two put it in opposite orders, each by more than any stated margin, and it's otherwise too close to tell if one is within that margin. Signs are counted likewise. A percentage is null where the mean size is within the margin. Agreement between methods doesn't show that they're right.", "quantities": [{"quantity": "the threshold at 0 K of dissociative ionisation, in eV", "methods_and_checks": ["A threshold is the least energy that an electron has to bring for the parts at rest, with no barrier or resonance calculated, and a negative one means that the step gives out energy. Single points in PySCF, in a triple-zeta basis with diffuse functions (quadruple zeta for CCSD(T)), on ωB97X-D3(BJ) structures, with a shared spin–orbit shift and, unless the value is vertical, zero-point energy. A member may never have been made. Each ion has the lowest form that any start reached. Other isomers weren't searched for, and may lie lower. The check that follows covers only the members that are marked as within it. On 16 measured thresholds of dissociative ionisation (of halomethanes, three hydrides and three carbonyls), ωB97M-V is off by a mean of 0.25 eV (2.1%), which passes the limit of 3% that was set beforehand, as do its trends."], "members": [{"member": "e⁻ + BF3(py) → BF3⁺ + pyridine + 2 e⁻", "note": "ωB97M-V is 0.42 eV from CCSD(T) for this value, so the main value is unsure.", "ωB97M-V": 16.22, "PBE0-D3(BJ)": 16.09, "r²SCAN-D4": 15.85, "B2GP-PLYP-D3(BJ)": 16.44, "CCSD(T)": 16.63}, {"member": "e⁻ + AlF3(py) → AlF3⁺ + pyridine + 2 e⁻", "note": "ωB97M-V is 0.43 eV from CCSD(T) for this value, so the main value is unsure.", "ωB97M-V": 15.99, "PBE0-D3(BJ)": 15.83, "r²SCAN-D4": 15.65, "B2GP-PLYP-D3(BJ)": 16.26, "CCSD(T)": 16.41}, {"member": "e⁻ + GaF3(py) → GaF3⁺ + pyridine + 2 e⁻", "ωB97M-V": 15.55, "PBE0-D3(BJ)": 15.38, "r²SCAN-D4": 15.25, "B2GP-PLYP-D3(BJ)": 15.85}, {"member": "e⁻ + InF3(py) → InF3⁺ + pyridine + 2 e⁻", "ωB97M-V": 14.53, "PBE0-D3(BJ)": 14.33, "r²SCAN-D4": 14.17, "B2GP-PLYP-D3(BJ)": 14.83}], "agreement": {"margin": 0.05, "all methods": {"on_each_member's_sign": {"agree": 4, "disagree": 0}, "on_each_pair's_order": {"agree": 6, "disagree": 0}}, "PBE0-D3(BJ) against ωB97M-V": {"on_each_member's_sign": {"agree": 4, "disagree": 0}, "on_each_pair's_order": {"agree": 6, "disagree": 0}, "mean_difference": -0.165, "mean_absolute_difference_as_percent_of_the_mean_size": 1.1, "mean_absolute_difference_in_changes_between_members_as_percent_of_their_mean_size": 4.0}, "r²SCAN-D4 against ωB97M-V": {"on_each_member's_sign": {"agree": 4, "disagree": 0}, "on_each_pair's_order": {"agree": 6, "disagree": 0}, "mean_difference": -0.342, "mean_absolute_difference_as_percent_of_the_mean_size": 2.2, "mean_absolute_difference_in_changes_between_members_as_percent_of_their_mean_size": 4.2}, "B2GP-PLYP-D3(BJ) against ωB97M-V": {"on_each_member's_sign": {"agree": 4, "disagree": 0}, "on_each_pair's_order": {"agree": 6, "disagree": 0}, "mean_difference": 0.273, "mean_absolute_difference_as_percent_of_the_mean_size": 1.7, "mean_absolute_difference_in_changes_between_members_as_percent_of_their_mean_size": 4.9}, "CCSD(T) against ωB97M-V": {"on_each_member's_sign": {"agree": 2, "disagree": 0}, "on_each_pair's_order": {"agree": 1, "disagree": 0}, "mean_difference": 0.415, "mean_absolute_difference_as_percent_of_the_mean_size": 2.6, "mean_absolute_difference_in_changes_between_members_as_percent_of_their_mean_size": 4.3}}}, {"quantity": "the threshold at 0 K of dissociative attachment, with the electron on what remains, in eV", "methods_and_checks": ["A threshold is the least energy that an electron has to bring for the parts at rest, with no barrier or resonance calculated, and a negative one means that the step gives out energy. Single points in PySCF, in a triple-zeta basis with diffuse functions (quadruple zeta for CCSD(T)), on ωB97X-D3(BJ) structures, with a shared spin–orbit shift and, unless the value is vertical, zero-point energy. A member may never have been made. Each ion has the lowest form that any start reached. Other isomers weren't searched for, and may lie lower. Thresholds of attachment aren't checked against measurements."], "members": [{"member": "e⁻ + BF3(py) → BF3⁻ + pyridine", "ωB97M-V": 1.58, "PBE0-D3(BJ)": 1.46, "r²SCAN-D4": 1.43, "B2GP-PLYP-D3(BJ)": 1.58, "CCSD(T)": 1.65}, {"member": "e⁻ + AlF3(py) → AlF3⁻ + pyridine", "ωB97M-V": 1.0, "PBE0-D3(BJ)": 0.79, "r²SCAN-D4": 0.82, "B2GP-PLYP-D3(BJ)": 0.95, "CCSD(T)": 0.92}, {"member": "e⁻ + GaF3(py) → GaF3⁻ + pyridine", "ωB97M-V": -0.13, "PBE0-D3(BJ)": -0.15, "r²SCAN-D4": -0.17, "B2GP-PLYP-D3(BJ)": -0.01}, {"member": "e⁻ + InF3(py) → InF3⁻ + pyridine", "ωB97M-V": -0.88, "PBE0-D3(BJ)": -0.92, "r²SCAN-D4": -0.95, "B2GP-PLYP-D3(BJ)": -0.82}], "agreement": {"margin": 0.05, "all methods": {"on_each_member's_sign": {"agree": 3, "disagree": 0, "too_close_to_tell": 1}, "on_each_pair's_order": {"agree": 6, "disagree": 0}}, "PBE0-D3(BJ) against ωB97M-V": {"on_each_member's_sign": {"agree": 4, "disagree": 0}, "on_each_pair's_order": {"agree": 6, "disagree": 0}, "mean_difference": -0.0975, "mean_absolute_difference_as_percent_of_the_mean_size": 10.9, "mean_absolute_difference_in_changes_between_members_as_percent_of_their_mean_size": 7.6}, "r²SCAN-D4 against ωB97M-V": {"on_each_member's_sign": {"agree": 4, "disagree": 0}, "on_each_pair's_order": {"agree": 6, "disagree": 0}, "mean_difference": -0.11, "mean_absolute_difference_as_percent_of_the_mean_size": 12.3, "mean_absolute_difference_in_changes_between_members_as_percent_of_their_mean_size": 5.9}, "B2GP-PLYP-D3(BJ) against ωB97M-V": {"on_each_member's_sign": {"agree": 3, "disagree": 0, "too_close_to_tell": 1}, "on_each_pair's_order": {"agree": 6, "disagree": 0}, "mean_difference": 0.0325, "mean_absolute_difference_as_percent_of_the_mean_size": 6.4, "mean_absolute_difference_in_changes_between_members_as_percent_of_their_mean_size": 6.7}, "CCSD(T) against ωB97M-V": {"on_each_member's_sign": {"agree": 2, "disagree": 0}, "on_each_pair's_order": {"agree": 1, "disagree": 0}, "mean_difference": -0.005, "mean_absolute_difference_as_percent_of_the_mean_size": 5.8, "mean_absolute_difference_in_changes_between_members_as_percent_of_their_mean_size": 25.9}}}]}